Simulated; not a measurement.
{"formula": "Ag6PbF12", "space_group": "R-3", "property": "magnetic ground state among collinear orders", "method": {"name": "r²SCAN", "program": "dft", "known_error": "On oxides and halides that come out as metals without a U in our tests, it told rightly whether a magnet has a net moment or is an antiferromagnet in 25 of 44, and gave moments to 32 of 38 that have no magnetic order. Its competing phases and elements may have used any of our builds. Put on one zero, their energies agreed within 0.13 meV per atom in nine of ten, but about one magnetic run in fifty ended in another state."}, "notes": ["The moments are spins alone, and a site's is that within a sphere whose radius is about 0.4 of its atom's shortest bond.", "A label such as F1 counts that element's sites, in the structure's order.", "The values with spin–orbit coupling rest on a further run, with no atom moved and the spins started along c. All the others leave it out.", "Without a U, r²SCAN can turn an insulating oxide or halide with moments into a metal.", "r²SCAN can give a metal moments that are too large, or that the real one lacks, and can choose the wrong order."], "caution": "Some of these results are doubtful; see the notes after them.", "values": {"magnetic_order": "ferromagnetic", "kind_of_order_is_decided_in_this_method": true, "net_moment_μB_per_formula_unit": 2.0, "magnetisation_T": 0.08, "site_moments_μB": {"Ag": 0.22, "F1": 0.09}, "spin_polarisation_at_fermi_level_percent": -100, "whole_band_gap_of_the_insulating_spin_eV": 0.91, "with_spin_orbit": {"sizes_of_spin_moments_μB": {"Ag": 0.22}, "net_spin_moment_μB_per_formula_unit": 1.94}, "without_it_on_the_same_k_points": {"sizes_of_spin_moments_μB": {"Ag": 0.22}, "net_spin_moment_μB_per_formula_unit": 2.0}, "list_of_orders": [{"order": "parallel spins", "energy_meV_per_magnetic_atom": 0}, {"order": "spins opposed in all of the Ag–Ag pairs at 3.66 Å and none at 3.67 Å", "energy_meV_per_magnetic_atom": 4.9}, {"order": "spins opposed in 1/3 of the Ag–Ag pairs at 3.66 Å and all at 3.67 Å", "energy_meV_per_magnetic_atom": 9.5}, {"order": "spins opposed in 1/3 of the Ag–Ag pairs at 3.66 Å and 2/3 at 3.67 Å", "energy_meV_per_magnetic_atom": 10.2}]}, "structure": {"cell": {"a": 10.215, "c": 9.687}, "sites": [["Ag", "18f", 0.0381, 0.2476, 0.6444], ["Pb", "3a", 0, 0, 0], ["F", "18f", 0.0166, 0.2309, 0.398], ["F", "18f", 0.0486, 0.189, 0.8793]], "relaxed_in": "r²SCAN", "starting_structure": "a calculated one from the Alexandria database"}, "ground_state": {"method": "r²SCAN", "program": "dft", "energy_above_hull_meV_per_atom": 20}, "notes_on_the_results": {"notes": ["By their coarse meshes of k-points, the list's energies can be several meV off.", "The polarisation is averaged over about 0.1 eV, and is negative since it favours the minority spin.", "This is the lowest state found from 12 collinear starts. The list's distances and energies, per Ag, are from rougher runs with fewer k-points, on the structure relaxed from parallel spins. With the full k-points, and relaxed only where that promised a gain, the best other state lies 4.9 meV per Ag higher. The list leaves out the state without moments, which lies at +20.", "The ground state's Fermi level lies about 0.3 eV below a gap of about 0.3 eV, with 2 holes between them for every 19 atoms. It is a half-metal, with its gap in the majority spin."]}}